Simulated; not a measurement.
{"material": "amorphous Mg₀.₈Ba₀.₂O₁ on monolayer WS₂", "family": "amorphous insulators on monolayer channels", "design": {"channel": "WS2", "host": "Mg", "guest": "Ba", "share": 0.2, "nitrogen": 0}, "what": "one periodic stack of amorphous Mg₀.₈Ba₀.₂O₁ and monolayer WS₂, with two interfaces", "formula": "Ba13Mg52W12H8O69S24", "method": "A stack is periodic, with one perfect trigonal prismatic sheet of 12 formula units between the two faces of a film of the insulator. The film was melted and quenched alone by the learned potential PET-MAD, with every mass set to 25 u, and four hydrogens on each face, which extra anions balance (two H₂O in an oxide). Restraints kept it within 21 Å, the anions apart, and each hydrogen on an anion near its face. That potential, with D3's dispersion, laid the sheet on the film and set the stack's height. Then r²SCAN+rVV10 relaxed its atoms for up to about eight steps at Γ, and r²SCAN at one other k-point lined up the sheet and the film's middle by the potentials at their atoms. The insulator's edges are medians over 6 cells of the glass alone, which PET-MAD quenched and r²SCAN relaxed. They are from PBE0 with 1/ε∞ of exact exchange, in one snapshot of PET-MAD's zero-point and 300 K vibrations. The sheet is cut from the 2H crystal, as r²SCAN+rVV10 relaxes that. Its edges are the free sheet's in HSE06, each moved as spin–orbit coupling moves r²SCAN's. The code is our DFT code, but for the crystal, the spin–orbit shifts and the glass's ε∞, which are VASP's.", "check_against_measurements": {"summary": "This method failed its check, against 20 barriers for holes by photoemission on MoS₂ and WS₂ of one or more layers. A change of insulator was 1.31 eV off (root mean square), where 0.5 was allowed and predicting no change gives 1.28. The values were 1.0 eV off, and the worst, one each of TiO₂ and ZnO, 2.5 eV. Three changes of channel on silica were 0.95 eV off, against 0.57. Six conduction edges by internal photoemission were from 0.4 eV too low to 1.4 eV too high. These figures are from before hydrogen was tethered to the anions in the melt. The channel's gap, which the barrier for electrons subtracts, is unchecked, as are the density, the permittivity and the bonds.", "properties": {}}, "caveats": ["The barriers rest on the dipoles of the film's faces, which the potential and the assumed amount of hydrogen set, and the standard errors leave that out. The potential feels no long-range field, and nothing keeps a film unpolarised. So a stack's barriers are for the film's middle, between faces whose own can differ by 2 eV. An insulator that is grown on a sheet may meet it quite differently, and its screening of the sheet's gap isn't included.", "A stack has a gap if r²SCAN gives it over 0.3 eV at its one k-point. The others are averaged in, and the mean is unsound if they are the majority.", "By our own rule, a cell is partly crystallised if its cations' strongest Bragg peak is over half a perfect crystal's. Glassy ones have 0.15 to 0.4 of it, and some lie between.", "The hybrid's gaps of these glasses can miss those of real films by about 2 eV either way. Silica's is 9.9 eV against a measured 8.9 (Afanas'ev and Stesmans, 2000).", "The quick quench leaves defects in some films, such as molecules of water, or silicon with under four anions."], "this_stack": {"electron_barrier_ev": 2.917, "hole_barrier_ev": 0.386, "r2scan_gap_at_one_k_point_ev": 1.076}, "mean_of_all_stacks": {"electron_barrier_ev": 3.209, "hole_barrier_ev": 0.093, "percent_with_a_gap": 75.0}, "partly_crystallised": false, "strongest_bragg_peak_of_the_cations": 0.257, "closest_pair_across_without_hydrogen": {"atoms": "S–O", "angstrom": 2.83}, "hydrogens_on_no_anion": 0, "oxygens_with_two_or_more_hydrogens": 0, "quench_ps": 14.7, "structure_from_learned_potential": {"lattice_angstrom": [[10.97, 0.0, 0.0], [-5.485, 9.5, 0.0], [0.0, 0.0, 27.046]], "sites_fractional": [["W", 0.1531, 0.6645, 0.0422], ["S", 0.8185, 0.3295, 0.984], ["S", 0.8185, 0.33, 0.0987], ["W", 0.3188, 0.9977, 0.0438], ["S", 0.9864, 0.6649, 0.9845], ["S", 0.9852, 0.6627, 0.0994], ["W", 0.1523, 0.1629, 0.0425], ["S", 0.8194, 0.8307, 0.9849], ["S", 0.8188, 0.8303, 0.1004], ["W", 0.3201, 0.4963, 0.0423], ["S", 0.9859, 0.1623, 0.9843], ["S", 0.9862, 0.1645, 0.1], ["W", 0.4867, 0.83, 0.0434], ["S", 0.1529, 0.4954, 0.9851], ["S", 0.1518, 0.4971, 0.0984], ["W", 0.4858, 0.33, 0.0425], ["S", 0.1534, 0.9964, 0.9851], ["S", 0.1513, 0.9973, 0.1008], ["W", 0.6521, 0.6634, 0.0424], ["S", 0.319, 0.3293, 0.9845], ["S", 0.3191, 0.3301, 0.1], ["W", 0.8192, 0.997, 0.0426], ["S", 0.4852, 0.6639, 0.9848], ["S", 0.4851, 0.6618, 0.1005], ["W", 0.651, 0.162, 0.0423], ["S", 0.323, 0.8347, 0.9867], ["S", 0.3179, 0.8287, 0.1011], ["W", 0.8179, 0.4971, 0.0415], ["S", 0.4844, 0.1622, 0.9852], ["S", 0.4864, 0.1646, 0.1008], ["W", 0.986, 0.8311, 0.0426], ["S", 0.6508, 0.4968, 0.9842], ["S", 0.6528, 0.4973, 0.0999], ["W", 0.9852, 0.3284, 0.0417], ["S", 0.6518, 0.9956, 0.985], ["S", 0.6533, 0.9975, 0.1007], ["O", 0.3689, 0.6251, 0.6395], ["Mg", 0.6639, 0.7541, 0.7803], ["Mg", 0.8326, 0.2013, 0.2971], ["Mg", 0.8398, 0.5978, 0.7467], ["O", 0.5023, 0.6684, 0.3224], ["Mg", 0.3853, 0.3357, 0.3603], ["O", 0.2062, 0.1277, 0.5928], ["Mg", 0.5299, 0.8476, 0.3017], ["Mg", 0.0343, 0.1493, 0.709], ["O", 0.7166, 0.5826, 0.454], ["Mg", 0.3009, 0.2277, 0.6603], ["Mg", 0.7861, 0.9918, 0.5862], ["Mg", 0.3051, 0.5534, 0.3346], ["Mg", 0.3114, 0.6267, 0.853], ["O", 0.2449, 0.6116, 0.3944], ["Ba", 0.2494, 0.0888, 0.465], ["Ba", 0.5412, 0.6858, 0.4242], ["Ba", 0.0561, 0.1671, 0.3715], ["O", 0.5118, 0.3368, 0.5224], ["O", 0.1191, 0.2167, 0.7787], ["Mg", 0.9279, 0.7543, 0.2741], ["O", 0.7975, 0.6958, 0.8696], ["Mg", 0.8807, 0.8254, 0.3688], ["Mg", 0.1541, 0.945, 0.3505], ["Mg", 0.0852, 0.5897, 0.3491], ["O", 0.1303, 0.0361, 0.695], ["O", 0.1479, 0.027, 0.8351], ["O", 0.9552, 0.5039, 0.7569], ["Mg", 0.5349, 0.3735, 0.7727], ["O", 0.0414, 0.8914, 0.4119], ["Mg", 0.4119, 0.1823, 0.5823], ["O", 0.572, 0.6303, 0.5485], ["O", 0.7206, 0.9948, 0.2962], ["O", 0.4381, 0.3653, 0.8346], ["O", 0.6715, 0.5791, 0.7795], ["Mg", 0.2099, 0.7451, 0.2695], ["O", 0.2777, 0.7017, 0.5547], ["Mg", 0.623, 0.6004, 0.2995], ["O", 0.7486, 0.2849, 0.2556], ["O", 0.2554, 0.4043, 0.5564], ["O", 0.5905, 0.8972, 0.6147], ["O", 0.0635, 0.1737, 0.4833], ["O", 0.9395, 0.2135, 0.5741], ["O", 0.1971, 0.7989, 0.3379], ["O", 0.8591, 0.5649, 0.5633], ["Mg", 0.2876, 0.869, 0.5302], ["Mg", 0.7122, 0.0039, 0.3691], ["O", 0.1562, 0.544, 0.2889], ["O", 0.3309, 0.0045, 0.7645], ["O", 0.2632, 0.7663, 0.6922], ["Mg", 0.732, 0.9967, 0.7004], ["O", 0.772, 0.7754, 0.2422], ["O", 0.8873, 0.3467, 0.4881], ["Mg", 0.9282, 0.574, 0.6357], ["Mg", 0.2043, 0.452, 0.6175], ["O", 0.5973, 0.7922, 0.7204], ["Ba", 0.3018, 0.4684, 0.7396], ["O", 0.3896, 0.4058, 0.4274], ["O", 0.4045, 0.1003, 0.6519], ["Mg", 0.1603, 0.362, 0.2652], ["O", 0.8201, 0.2406, 0.8241], ["O", 0.1081, 0.8673, 0.519], ["Ba", 0.5756, 0.0788, 0.4773], ["O", 0.8776, 0.1879, 0.7277], ["O", 0.8321, 0.2044, 0.3711], ["O", 0.9981, 0.9379, 0.3105], ["O", 0.1528, 0.3091, 0.667], ["Mg", 0.222, 0.1066, 0.7616], ["Mg", 0.5468, 0.3879, 0.4526], ["Mg", 0.4602, 0.8089, 0.6769], ["O", 0.7385, 0.268, 0.6238], ["Mg", 0.581, 0.5597, 0.8474], ["O", 0.4882, 0.3727, 0.625], ["O", 0.8795, 0.8688, 0.5839], ["O", 0.6296, 0.2983, 0.4133], ["O", 0.1951, 0.4283, 0.199], ["O", 0.2508, 0.3622, 0.3253], ["Mg", 0.8966, 0.1798, 0.5039], ["Mg", 0.4608, 0.7235, 0.5744], ["Ba", 0.8666, 0.8749, 0.4865], ["O", 0.5133, 0.9245, 0.3687], ["Mg", 0.2344, 0.25, 0.8427], ["Mg", 0.6895, 0.5378, 0.528], ["O", 0.2002, 0.685, 0.894], ["O", 0.252, 0.7204, 0.8033], ["O", 0.8863, 0.0429, 0.6549], ["O", 0.0106, 0.7591, 0.7851], ["Mg", 0.1151, 0.2092, 0.5565], ["Mg", 0.8243, 0.3341, 0.418], ["O", 0.9873, 0.1915, 0.2713], ["O", 0.0398, 0.7025, 0.2372], ["Mg", 0.946, 0.8739, 0.8236], ["Mg", 0.4764, 0.1258, 0.7188], ["Mg", 0.2019, 0.8843, 0.815], ["Mg", 0.8136, 0.3095, 0.7522], ["Mg", 0.2046, 0.6851, 0.6238], ["Mg", 0.326, 0.8193, 0.3932], ["O", 0.564, 0.4157, 0.3281], ["Ba", 0.0242, 0.6661, 0.4607], ["Ba", 0.5087, 0.9185, 0.7916], ["O", 0.6408, 0.3031, 0.7359], ["Mg", 0.2263, 0.9248, 0.6769], ["O", 0.5024, 0.6836, 0.8293], ["O", 0.8026, 0.6611, 0.3302], ["Mg", 0.0289, 0.9909, 0.631], ["O", 0.7729, 0.8928, 0.4009], ["Ba", 0.9823, 0.4767, 0.2042], ["Mg", 0.9261, 0.2586, 0.646], ["Mg", 0.8768, 0.3773, 0.5652], ["O", 0.7348, 0.9969, 0.5126], ["O", 0.0366, 0.4799, 0.6222], ["O", 0.9162, 0.5103, 0.3844], ["Mg", 0.6419, 0.3595, 0.6618], ["Mg", 0.7329, 0.4966, 0.3736], ["Mg", 0.9199, 0.143, 0.7961], ["Mg", 0.5603, 0.0653, 0.6224], ["O", 0.3252, 0.8835, 0.4585], ["Ba", 0.9615, 0.5461, 0.8524], ["Mg", 0.9853, 0.774, 0.5716], ["Ba", 0.6593, 0.6761, 0.6448], ["Ba", 0.5256, 0.1617, 0.3272], ["O", 0.5645, 0.0141, 0.7015], ["Ba", 0.2046, 0.4582, 0.4749], ["O", 0.7852, 0.5572, 0.6778], ["O", 0.4498, 0.0403, 0.5563], ["Mg", 0.8807, 0.9869, 0.2691], ["O", 0.0806, 0.7775, 0.631], ["O", 0.1977, 0.4126, 0.8637], ["O", 0.4085, 0.8714, 0.2536], ["Mg", 0.1303, 0.6811, 0.747], ["Mg", 0.4378, 0.4344, 0.5646], ["O", 0.3003, 0.1309, 0.3661], ["O", 0.8227, 0.9391, 0.7971], ["O", 0.3761, 0.2825, 0.7287], ["H", 0.2277, 0.3904, 0.1737], ["H", 0.6966, 0.2222, 0.229], ["H", 0.436, 0.8803, 0.2196], ["H", 0.7535, 0.7625, 0.2073], ["H", 0.804, 0.7288, 0.9031], ["H", 0.1989, 0.6887, 0.9293], ["H", 0.1631, 0.4063, 0.8969], ["H", 0.7672, 0.2128, 0.8543]]}, "structure_after_r2scan": {"lattice_angstrom": [[10.97, 0.0, 0.0], [-5.485, 9.5, 0.0], [0.0, 0.0, 27.046]], "sites_fractional": [["W", 0.1015, 0.6363, 0.0472], ["S", 0.767, 0.3013, 0.989], ["S", 0.7674, 0.3027, 0.105], ["W", 0.2678, 0.9701, 0.0482], ["S", 0.9357, 0.6364, 0.9888], ["S", 0.934, 0.6352, 0.1051], ["W", 0.1004, 0.1348, 0.0472], ["S", 0.7684, 0.8031, 0.9892], ["S", 0.7664, 0.801, 0.1042], ["W", 0.2686, 0.4686, 0.0469], ["S", 0.9343, 0.1351, 0.9889], ["S", 0.9342, 0.1351, 0.1056], ["W", 0.4345, 0.8021, 0.0476], ["S", 0.0997, 0.4661, 0.9901], ["S", 0.1016, 0.4683, 0.1041], ["W", 0.4351, 0.3021, 0.0467], ["S", 0.1017, 0.9689, 0.9893], ["S", 0.0997, 0.9686, 0.1059], ["W", 0.6002, 0.6348, 0.0464], ["S", 0.2674, 0.3013, 0.9887], ["S", 0.2684, 0.3012, 0.1045], ["W", 0.7679, 0.9695, 0.0471], ["S", 0.4335, 0.6359, 0.9886], ["S", 0.4347, 0.6348, 0.1052], ["W", 0.6001, 0.135, 0.0473], ["S", 0.2698, 0.8063, 0.9905], ["S", 0.2679, 0.8021, 0.1061], ["W", 0.7678, 0.4695, 0.0466], ["S", 0.4336, 0.1346, 0.9891], ["S", 0.4352, 0.137, 0.1057], ["W", 0.935, 0.8024, 0.0472], ["S", 0.601, 0.4687, 0.9882], ["S", 0.6013, 0.4694, 0.1047], ["W", 0.9333, 0.3006, 0.0472], ["S", 0.6005, 0.9685, 0.9892], ["S", 0.6013, 0.9689, 0.1055], ["O", 0.3772, 0.6318, 0.6399], ["Mg", 0.6746, 0.7572, 0.7809], ["Mg", 0.8524, 0.2177, 0.3073], ["Mg", 0.8543, 0.6073, 0.746], ["O", 0.5078, 0.6714, 0.3112], ["Mg", 0.3988, 0.3382, 0.3584], ["O", 0.2192, 0.1373, 0.5899], ["Mg", 0.5524, 0.8587, 0.2998], ["Mg", 0.0415, 0.1503, 0.7071], ["O", 0.7416, 0.6009, 0.4627], ["Mg", 0.3166, 0.2411, 0.6577], ["Mg", 0.7962, 0.9968, 0.5826], ["Mg", 0.3251, 0.561, 0.3389], ["Mg", 0.3193, 0.6287, 0.8529], ["O", 0.2565, 0.6208, 0.3956], ["Ba", 0.2666, 0.0956, 0.4655], ["Ba", 0.5489, 0.6931, 0.4411], ["Ba", 0.0705, 0.168, 0.379], ["O", 0.5236, 0.3376, 0.5168], ["O", 0.1273, 0.2029, 0.778], ["Mg", 0.9493, 0.784, 0.2607], ["O", 0.8013, 0.6886, 0.8747], ["Mg", 0.8748, 0.8107, 0.3593], ["Mg", 0.1561, 0.947, 0.349], ["Mg", 0.1095, 0.6067, 0.3476], ["O", 0.144, 0.0415, 0.6912], ["O", 0.1509, 0.0258, 0.8499], ["O", 0.9746, 0.5175, 0.7582], ["Mg", 0.5492, 0.3778, 0.7726], ["O", 0.0349, 0.8807, 0.4062], ["Mg", 0.4249, 0.1874, 0.5807], ["O", 0.5764, 0.6338, 0.5477], ["O", 0.745, 0.0114, 0.2982], ["O", 0.4556, 0.3624, 0.8368], ["O", 0.6885, 0.5843, 0.7818], ["Mg", 0.2356, 0.7626, 0.2678], ["O", 0.291, 0.7026, 0.5522], ["Mg", 0.61, 0.5828, 0.297], ["O", 0.7754, 0.3325, 0.2817], ["O", 0.2638, 0.4103, 0.5545], ["O", 0.6054, 0.9022, 0.6156], ["O", 0.0744, 0.1806, 0.4798], ["O", 0.9501, 0.2211, 0.5696], ["O", 0.2215, 0.8171, 0.3358], ["O", 0.8681, 0.5647, 0.5649], ["Mg", 0.2957, 0.8686, 0.5274], ["Mg", 0.7232, 0.9983, 0.372], ["O", 0.1816, 0.5625, 0.2881], ["O", 0.3524, 0.0296, 0.7704], ["O", 0.2742, 0.7773, 0.6935], ["Mg", 0.7391, 0.0013, 0.6953], ["O", 0.8645, 0.8702, 0.2189], ["O", 0.8985, 0.3589, 0.4854], ["Mg", 0.9421, 0.5799, 0.635], ["Mg", 0.2183, 0.4557, 0.6174], ["O", 0.6118, 0.7981, 0.7208], ["Ba", 0.3028, 0.4694, 0.7414], ["O", 0.4278, 0.435, 0.4213], ["O", 0.4203, 0.1136, 0.6521], ["Mg", 0.1844, 0.3808, 0.2664], ["O", 0.8617, 0.2655, 0.8278], ["O", 0.1152, 0.8628, 0.5144], ["Ba", 0.5902, 0.1012, 0.4791], ["O", 0.8826, 0.1817, 0.7303], ["O", 0.8516, 0.1973, 0.3802], ["O", 0.0078, 0.9499, 0.3071], ["O", 0.1647, 0.3145, 0.6675], ["Mg", 0.2414, 0.1197, 0.7543], ["Mg", 0.5832, 0.4116, 0.4457], ["Mg", 0.4688, 0.8104, 0.6783], ["O", 0.7483, 0.2683, 0.6225], ["Mg", 0.5902, 0.5605, 0.8476], ["O", 0.5045, 0.3808, 0.6201], ["O", 0.8906, 0.8729, 0.5814], ["O", 0.6432, 0.3065, 0.4027], ["O", 0.2353, 0.4564, 0.2001], ["O", 0.2556, 0.3648, 0.3282], ["Mg", 0.9058, 0.1868, 0.4991], ["Mg", 0.4731, 0.7301, 0.5752], ["Ba", 0.8839, 0.8864, 0.4825], ["O", 0.5261, 0.9256, 0.3668], ["Mg", 0.2494, 0.243, 0.8427], ["Mg", 0.6987, 0.5391, 0.5312], ["O", 0.1988, 0.654, 0.9008], ["O", 0.2638, 0.7436, 0.8106], ["O", 0.8996, 0.0542, 0.6517], ["O", 0.0239, 0.7744, 0.7877], ["Mg", 0.1255, 0.2158, 0.5522], ["Mg", 0.8344, 0.3421, 0.4142], ["O", 0.9936, 0.2326, 0.2623], ["O", 0.0675, 0.7194, 0.232], ["Mg", 0.9546, 0.8796, 0.8303], ["Mg", 0.4916, 0.1301, 0.7192], ["Mg", 0.2174, 0.9062, 0.8189], ["Mg", 0.8352, 0.3195, 0.7529], ["Mg", 0.2175, 0.6882, 0.6229], ["Mg", 0.342, 0.8272, 0.3939], ["O", 0.5552, 0.3942, 0.3134], ["Ba", 0.0015, 0.6622, 0.454], ["Ba", 0.5252, 0.9283, 0.792], ["O", 0.6575, 0.307, 0.7373], ["Mg", 0.2391, 0.9326, 0.6697], ["O", 0.5091, 0.682, 0.8297], ["O", 0.807, 0.6562, 0.3103], ["Mg", 0.0406, 0.0006, 0.6271], ["O", 0.7649, 0.8652, 0.3976], ["Ba", 0.9985, 0.4767, 0.2158], ["Mg", 0.9376, 0.2634, 0.6415], ["Mg", 0.8852, 0.3826, 0.5636], ["O", 0.7427, 0.0035, 0.509], ["O", 0.0493, 0.4832, 0.6214], ["O", 0.926, 0.5048, 0.3719], ["Mg", 0.6534, 0.3625, 0.6604], ["Mg", 0.752, 0.4607, 0.3365], ["Mg", 0.9299, 0.1389, 0.7966], ["Mg", 0.5691, 0.0672, 0.6221], ["O", 0.3492, 0.9033, 0.4572], ["Ba", 0.9668, 0.5637, 0.851], ["Mg", 0.9953, 0.7757, 0.5685], ["Ba", 0.6695, 0.6785, 0.6433], ["Ba", 0.5034, 0.1307, 0.3266], ["O", 0.5701, 0.0137, 0.7013], ["Ba", 0.197, 0.4885, 0.4812], ["O", 0.7979, 0.5606, 0.6778], ["O", 0.4548, 0.0381, 0.5573], ["Mg", 0.9109, 0.0262, 0.2643], ["O", 0.0971, 0.7819, 0.6267], ["O", 0.2202, 0.4141, 0.8564], ["O", 0.4344, 0.8974, 0.2526], ["Mg", 0.1488, 0.7012, 0.7504], ["Mg", 0.4444, 0.4344, 0.559], ["O", 0.3024, 0.132, 0.3686], ["O", 0.825, 0.9377, 0.8061], ["O", 0.3932, 0.3009, 0.7265], ["H", 0.2665, 0.4126, 0.1767], ["H", 0.7175, 0.2908, 0.2529], ["H", 0.4649, 0.9083, 0.2188], ["H", 0.8133, 0.8401, 0.1886], ["H", 0.8037, 0.7222, 0.9078], ["H", 0.1806, 0.6066, 0.9319], ["H", 0.1223, 0.3786, 0.8632], ["H", 0.7899, 0.221, 0.8526]]}, "definitions": "The barrier for holes is the channel's valence edge less the insulator's, and that for electrons is the insulator's conduction edge less the channel's. By our own rule, the glass's valence edge passes over one filled level for every 20 anions, which in oxides usually puts it 0.2 to 0.7 eV under the highest, and with nitrogen can put it further. Its conduction edge passes over up to as many empty levels that are spread over fewer than ten atoms.", "run_times": ["r²SCAN and HSE06 on the channel in our DFT code, 2 runs (3 to 12 atoms): 22 to 28 s each on 16 vCPUs (AMD EPYC, Intel Xeon).", "melt, quench and vibrations of the glass with PET-MAD, 6 runs (120 atoms): 1,067 to 2,972 s each on 4 vCPUs (AMD EPYC, Intel Xeon).", "r²SCAN relaxation of the glass in our DFT code, 6 runs (120 atoms): 136 to 436 s each on 16 vCPUs (AMD EPYC, Intel Xeon).", "levels of the glass in our DFT code, once with HSE06 and twice with dielectric-dependent PBE0, 6 runs (120 atoms): 425 to 1,077 s each on 16 vCPUs (AMD EPYC, Intel Xeon).", "melt and quench of the film with PET-MAD, 16 runs (142 atoms): 2,231 to 6,253 s each on 4 vCPUs (AMD EPYC).", "relaxation of the sheet on the film with PET-MAD and D3, 16 runs (178 atoms): 315 to 728 s each on 4 vCPUs (AMD EPYC).", "r²SCAN+rVV10 relaxation of the stack in our DFT code, 16 runs (178 atoms): 97 to 326 s each on 16 vCPUs (AMD EPYC, Intel Xeon)."]}